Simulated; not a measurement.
{"step": "SiF2CH3* → SiFCH3* + F*", "face": "C49-TiSi₂(021)", "about": "Part of a network of reactions for the thermal atomic layer deposition of TiSi2 on itself. The slab was cut from the crystal at rev-vdW-DF2's lattice (a = 3.537, b = 13.585, c = 3.572 Å), and is 8.6 Å thick, with its lowest 56% of atoms held and Si outermost. In rev-vdW-DF2 it had the lowest surface energy, by only 0.1%, of 34 endings of 9 low-index faces that aren't polar, each in its smallest cell, at chemical potentials midway between those of the film's equilibria with its two neighbouring solids. In rev-vdW-DF2's tests of this slab with Cl, CO and an adatom, a finer k-mesh than the energies' moved an energy of adsorption by up to 0.010 eV (0.7%), a wider cell (where the site was the same) by 0.01 eV (0.8%), and more held layers by 0.04 eV (3.3%), where the percentages are of those energies' mean size. By rev-vdW-DF2's static energies this ending would take up more Si even at the film's Si-poor limit, so a lone fragment here binds to a face that would probably be partly covered. The solid TiSi2 of a cycle's reactions is the usual form, against which this one's static energy is -0.015 eV an atom in rev-vdW-DF2. The film is taken to be this form of the crystal, though it may grow in another, or be amorphous.", "method": "Plane-wave PAW DFT in our DFT code. rev-vdW-DF2 made the structures and vibrations, from starts that learned potentials proposed, and r²SCAN+rVV10, optB88-vdW and RPBE are single points on those structures. optB88-vdW is close kin to rev-vdW-DF2, so their agreement shows little, and RPBE has no dispersion, so it binds large fragments too weakly. A star marks what is adsorbed. Each fragment is alone in its cell on a clean face, where a film that grows is crowded and rough. Energies are electronic, with no zero-point energy unless they say so. The slab is Ti30Si60, with its lowest 50 atoms held, in a cell of 1.36 nm² by 25 Å, with a dipole correction. Its k-mesh is 2×2 shifted for structures and 3×3 for energies, which are extrapolated from a Gaussian smearing of 0.2 eV. Each energy had a search for lower electronic states. rev-vdW-DF2's also tested for a magnet, and the other methods have spin only where it found one. Wavenumbers are with the slab held still, so by the reduced mass the stretch of a bond to one of its atoms is too low, by up to about half where that atom is much the lighter. Reactants and products are each at their lowest found, and apart, from runs that aren't among those timed here. Atoms count as bonded within 1.22 times the sum of their covalent radii plus 0.1 Å, and hollows of different stacking aren't told apart.", "search": "The learned potential PET-MAD began 18 scans and 40 guesses with the bonds half made, and refined the lowest, which it also tried at 24 other places. Another learned potential climbed from 32 copies of the lowest tops. DFT tried 4 of the lowest paths, and a lower one may exist. Moves between sites and conformers are taken to be faster than the step. One calculator jumped between all these structures, which is the likely cause of any warning on its trajectory's energy.", "known_errors": ["Against 15 barriers of small molecules on Ru, Rh, Ir and NiAl, derived from measurements (three are those of functionals that match molecular beams, one of them RPBE), the mean absolute error was 0.41 eV (46% of the mean size) in rev-vdW-DF2, 0.50 (55%) in r²SCAN+rVV10, 0.35 (39%) in optB88-vdW and 0.16 (18%) in RPBE. On average rev-vdW-DF2 put the 7 from the gas 0.56 eV (77%) too low, the 5 splittings on the surface 0.29 eV (31%) too low and the 3 recombinations 0.28 eV (22%) too high. In rev-vdW-DF2, 29 differences between them of over 0.2 eV (0.87 on average) were 58% off, and 86% had the right sign. So rev-vdW-DF2 missed our pass mark (0.2 eV and 25%, with differences under 50% off and 85% right in sign). RPBE met it. Trends between faces are barely tested. No measured case had a halogen, a precursor or a large ligand, or was on Mo or a silicide.", "A random 162 steps were searched again on PET-MAD alone, about three times as hard and from another seed. In rev-vdW-DF2 its top was over 0.1 eV lower (about 14% of a typical barrier) in 24, and that much higher in 11. Only 10 of the lower ones were converged saddles that lead to the products, and those were at most 0.5 eV lower.", "As a test of the program alone, VASP made r²SCAN+rVV10 single points on the same structures for 1099 steps of smaller fragments without spin. Its barriers differed from our DFT code's by a mean 0.004 eV (0.6% of their mean size), and by at most 0.03."], "outcome": "The top is a saddle that was converged on DFT's forces, with a negative curvature along its mode. DFT relaxations from its two sides gave the structures before and after it. Those could stop at 0.05 eV/Å, so either may be a shelf and no true minimum.", "top_above_the_reactants_eV": {"rev-vdW-DF2": 0.76, "r²SCAN+rVV10": 0.91, "optB88-vdW": 0.83, "RPBE": 0.83, "range": "0.15 eV, 18% of their mean size (0.15 eV without RPBE)"}, "reaction_energy_eV": {"rev-vdW-DF2": 0.14, "r²SCAN+rVV10": 0.09, "optB88-vdW": 0.21, "RPBE": 0.2, "range": "0.12 eV, 75% of their mean size (0.12 eV without RPBE)", "signs": "agree"}, "rates": {"about": "By transition-state theory, at kT/h over the highest in free energy of the top and the two sides, with no tunnelling, diffusion or count of equivalent paths. Where two fragments meet, a constant is per site, and is to be multiplied by both coverages. The adsorbate's atoms vibrate harmonically on a rigid slab, with imaginary modes and those under 50 cm⁻¹ raised to that, which understates the entropy of what is loosely bound.", "°C": [200, 300, 400], "forward": {"rev-vdW-DF2_zero_point_change_to_the_top_eV": -0.04, "rev-vdW-DF2_prefactor_over_the_top_at_300_°C_per_s": "2.1e+12", "log10_rate_constant_per_s": {"rev-vdW-DF2": [4.6, 6.0, 6.9], "r²SCAN+rVV10": [2.9, 4.6, 5.8], "optB88-vdW": [3.8, 5.4, 6.4], "RPBE": [3.9, 5.4, 6.4], "range": [1.7, 1.4, 1.1], "range_without_RPBE": [1.7, 1.4, 1.1]}}, "backward": {"rev-vdW-DF2_zero_point_change_to_the_top_eV": -0.01, "rev-vdW-DF2_prefactor_over_the_top_at_300_°C_per_s": "5.2e+12", "log10_rate_constant_per_s": {"rev-vdW-DF2": [6.2, 7.3, 8.2], "r²SCAN+rVV10": [4.1, 5.6, 6.7], "optB88-vdW": [6.2, 7.4, 8.2], "RPBE": [6.1, 7.3, 8.1], "range": [2.1, 1.8, 1.5], "range_without_RPBE": [2.1, 1.8, 1.5]}}}, "in_rev-vdW-DF2": {"apart": {"SiF2CH3*": "Si to 1 Si", "SiFCH3*": "Si to 2 Si", "F*": "F to 1 Si and 1 Ti"}, "along_the_path": {"before": {"eV_against_the_top_on_the_structures_mesh": -0.18, "parting_Si5–F7_Å": 1.64, "bonded": "Si to 1 Ti"}, "top": {"eV_against_the_top_on_the_structures_mesh": 0.0, "parting_Si5–F7_Å": 2.02, "bonded": "Si to 2 Si and 1 Ti; F to 1 Si"}, "after": {"eV_against_the_top_on_the_structures_mesh": -0.31, "parting_Si5–F7_Å": 3.27, "bonded": "Si to 1 Si and 1 Ti; F to 1 Si"}}, "at_the_top": {"bonds_to_the_slab_Å": {"Si5–Ti(s)": [2.56], "Si5–Si(s)": [2.65, 2.92], "F7–Si(s)": [1.82]}, "own_bonds_Å": {"C1–H2": 1.1, "C1–H3": 1.1, "C1–H4": 1.1, "C1–Si5": 1.87, "Si5–F6": 1.62, "Si5–F7": 2.02}, "bader_charge_e": -0.67, "bader_charges_e": {"C1": -0.72, "H2": 0.04, "H3": 0.03, "H4": 0.03, "Si5": 1.72, "F6": -0.88, "F7": -0.89}, "work_function_eV": {"clean": 4.95, "with_it": 4.86}, "d_band_centre_of_the_bonded_atoms_when_clean_eV": 1.01, "largest_move_of_a_slab_atom_Å": 0.09, "wavenumbers_cm-1": "107i 65 81 89 110 147 177 208 245 322 428 682 747 770 809 1228 1391 1395 2943 3026 3032", "structure_Å": "C1 0.00 0.00 2.84; H2 0.24 -0.51 3.79; H3 0.31 1.05 2.91; H4 -1.09 -0.02 2.68; Si5 0.86 -0.86 1.42; F6 1.28 -2.31 2.02; F7 2.69 -0.11 1.84; Ti(s) 0.65 -0.27 -1.06; Si(s) -1.04 -2.20 -0.34; Si(s) 3.01 -0.11 0.06"}}, "run_times": ["a search for a fragment's poses with the learned potential PET-MAD (97 atoms): 887 s on 16 vCPUs (Intel Xeon).", "a search for a step's saddles with the learned potential PET-MAD (97 atoms): 1,367 s on 16 vCPUs (AMD EPYC).", "rev-vdW-DF2 search for a saddle and its ends in our DFT code, with the learned potential PET-MAD choosing the steps, 2 runs (97 atoms): 532 to 1,710 s each on 16 vCPUs (AMD EPYC, Intel Xeon).", "rev-vdW-DF2 relaxation of a slab in our DFT code (90 atoms): 52 s on 16 vCPUs (Intel Xeon).", "rev-vdW-DF2 single point on a slab in our DFT code, with a search for lower electronic states, 3 runs (90 to 97 atoms): 31 to 283 s each on 16 vCPUs (AMD EPYC, Intel Xeon).", "r²SCAN+rVV10 single point on a slab in our DFT code, with a search for lower electronic states, 2 runs (90 to 97 atoms): 119 to 219 s each on 16 vCPUs (AMD EPYC).", "optB88-vdW single point on a slab in our DFT code, with a search for lower electronic states, 2 runs (90 to 97 atoms): 33 to 134 s each on 16 vCPUs (AMD EPYC, Intel Xeon).", "RPBE single point on a slab in our DFT code, with a search for lower electronic states, 2 runs (90 to 97 atoms): 44 to 90 s each on 16 vCPUs (AMD EPYC, Intel Xeon).", "searches for saddles and their ends with a learned potential, and not DFT (97 atoms): 23 s on one shared H100.", "rev-vdW-DF2 force constants of an adsorbate by finite differences in our DFT code, 2 runs (97 atoms): 313 to 892 s each on 16 vCPUs (AMD EPYC, Intel Xeon)."]}